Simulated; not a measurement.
{"formula": "FeIn(AsO4)2", "space_group": "I-4m2", "property": "electric field gradients and quadrupole couplings", "method": {"name": "r²SCAN+U (U = 2.5 eV on Fe)", "program": "dft", "known_error": "In our tests on 74 crystals, none a known magnet or with a U, 83 quadrupole couplings lay typically 10% from the measured ones, but small ones can be far off, and in four salts with nearly degenerate d orbitals Fe's Mössbauer splittings were mostly 1.6 to 3 times too large."}, "notes": ["The gradients are for atoms at rest. Vzz is the tensor's principal value of largest size. A coupling is the size of eQVzz/h, for the isotope's tabulated quadrupole moment Q (Stone, IAEA, INDC(NDS)-0833, 2021). A site's number counts its element's sites in the structure's order.", "Spin–orbit coupling is left out, which can move the gradients at and beside In. In our tests it moved some heavy elements' by next to nothing, and Bi's in Bi₂Se₃ by over half.", "The gradients are those of the magnetic state, whose order, uneven filling of the orbitals or slight distortion can give a site a gradient or an asymmetry that the structure's symmetry forbids. Where it makes a site's atoms differ, the largest is given. An NQR line leaves out the hyperfine field of that order, which would split it.", "The remaining notes are on the crystal's structure and ground state.", "In our tests on oxides, the gap in r²SCAN with a U missed measured ones by 0.5 eV on average, and was about as often too wide as too narrow.", "r²SCAN+U can choose the wrong magnetic order, or give one to a crystal that really has none."], "values": {"sites": {"Fe": {"Vzz_1e21_V_per_m2": 0.54, "asymmetry": 0.02}, "In": {"Vzz_1e21_V_per_m2": 4.73, "asymmetry": 0.0, "isotope": "115In", "quadrupole_coupling_size_MHz": 88.4, "highest_NQR_line_MHz": 14.7}, "As1": {"Vzz_1e21_V_per_m2": -4.57, "asymmetry": 0.0, "Vzz_axis": "along c", "isotope": "75As", "quadrupole_coupling_size_MHz": 34.3, "highest_NQR_line_MHz": 17.2}, "As2": {"Vzz_1e21_V_per_m2": -2.06, "asymmetry": 0.01, "Vzz_axis": "along c", "isotope": "75As", "quadrupole_coupling_size_MHz": 15.5, "highest_NQR_line_MHz": 7.75}, "O1": {"Vzz_1e21_V_per_m2": 13.0, "asymmetry": 0.5, "isotope": "17O", "quadrupole_coupling_size_MHz": 8.07, "highest_NQR_line_MHz": 2.32}, "O2": {"Vzz_1e21_V_per_m2": 13.7, "asymmetry": 0.37, "isotope": "17O", "quadrupole_coupling_size_MHz": 8.5, "highest_NQR_line_MHz": 2.49}}}, "structure": {"cell": {"a": 6.682, "c": 6.151}, "sites": [["Fe", "2a", 0, 0, 0], ["In", "2c", 0, 0.5, 0.25], ["As", "2b", 0, 0, 0.5], ["As", "2d", 0, 0.5, 0.75], ["O", "8i", 0.1832, 0, 0.6878], ["O", "8i", 0.3087, 0, 0.0694]], "relaxed_in": "r²SCAN+U (U = 2.5 eV on Fe)", "starting_structure": "a calculated one from the Alexandria database"}, "ground_state": {"method": "r²SCAN+U", "program": "dft", "energy_above_hull_meV_per_atom": 75, "magnetic_order": "antiferromagnetic"}, "notes_on_the_results": {"notes": ["By Löwdin's projections, As1's p orbital along the axis of Vzz holds 0.65 electrons, and the two across it 0.68 each on average; As2's p orbital along the axis of Vzz holds 0.64 electrons, and the two across it 0.68 each on average. These counts move charge from anions to cations, so they compare only between sites with like neighbours, and to about 0.03 electron. In our tests an imbalance of under 0.2 electron followed the gradient poorly."]}, "run_times": {"this_property": ["r²SCAN+U single point with electric field gradients (24 atoms, 128 k-points, spin-polarised): 37 s on 16 vCPUs (AMD EPYC).", "r²SCAN+U single point (24 atoms, 128 k-points, spin-polarised): 50 s on 16 vCPUs (AMD EPYC).", "Together these used 23 vCPU-minutes."]}}